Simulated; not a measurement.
{"formula": "La2Ni4Sn3Sb", "space_group": "P-4m2", "property": "optical response and colour of a metal", "method": {"name": "r²SCAN", "program": "dft", "known_error": "In our tests on 21 metals, its reflectance near 633 nm missed the measured one by 4 percentage points in the median, but by 19 to 28 in copper, TiN and AuAl₂, and in an earlier test by 38 in VN."}, "notes": ["The spectrum is that of independent particles, without local fields or spin–orbit coupling. The free electrons' damping isn't calculated, but taken as 0.1 eV. The transitions between bands are smeared by 0.1 eV, and their lifetimes, which would smooth peaks and dips, are left out.", "A reflectance is a flat surface's at normal incidence, and the colour is that of its mirror reflection in daylight. They and ε are means over polarisations. The film is free-standing and has that mean ε, and the sunlight is AM1.5G. The sphere is far smaller than the wavelength, and a value for a range is a mean over photon energy. The dip is the lowest clear local minimum from 390 to 750 nm, and its place is only rough.", "r²SCAN misplaces the f levels of La, so the transitions from or to them are unreliable.", "The lowest plasmon is taken as the first energy at which ε₁ rises through zero with an ε₂ under 2, or under 5 if that zero is sharp. The strongest peak of energy loss can lie far higher. Over 8 eV ε₁ often grazes zero, so the plasmon can be many eV wide, and another zero could have counted. Its energy hasn't been tested against measurement."], "structure": {"cell": {"a": 4.495, "c": 10.065}, "sites": [["La", "2g", 0, 0.5, 0.2401], ["Ni", "1a", 0, 0, 0], ["Ni", "1b", 0.5, 0.5, 0], ["Ni", "2g", 0, 0.5, 0.6223], ["Sn", "1c", 0.5, 0.5, 0.5], ["Sn", "2g", 0, 0.5, 0.8766], ["Sb", "1d", 0, 0, 0.5]], "relaxed_in": "r²SCAN", "starting_structure": "a calculated one from the Alexandria database"}, "values": {"unscreened_plasma_energy_of_free_electrons_eV": 4.0, "least_unscreened_plasma_energy_over_polarisations_eV": 3.1, "polarisation_of_plasmon_and_onset": "across c", "lowest_plasmon_eV": 13.97, "interband_onset_eV": null, "reflectance_percent": {"450 nm": 38, "550 nm": 45, "633 nm": 49, "650 nm": 49}, "permittivity_at_633_nm": {"ε1": -0.68, "ε2": 14}, "dip_in_reflectance": {"wavelength_nm": 440, "reflectance_percent": 37}, "interband_ε2": {"0.5 eV": 60, "0.75 eV": 29, "1 eV": 21, "1.25 eV": 19, "1.5 eV": 16, "2 eV": 14, "3 eV": 11, "5 eV": 7.9}, "plasmonic_quality_−ε1/ε2_at_633_nm": 0.05, "colour_CIELAB": {"L*": 73, "a*": 2, "b*": 8, "C*": 8}, "sunlight_absorbed_by_an_opaque_piece_percent": 46, "daylight_through_a_10_nm_film_percent": 36, "width_of_hyperbolic_range_eV": 0.0, "absorption_of_a_small_sphere_in_water_um2_per_um3": {"400 to 700 nm": 18, "700 to 1350 nm": 8.1}, "mean_interband_ε2_from_800_to_2500_nm": 25}, "ground_state": {"method": "r²SCAN", "program": "dft", "energy_above_hull_meV_per_atom": 55, "magnetic_order": "none"}, "notes_on_the_results": {"notes": ["The free electrons' plasma energy is 4.00 eV (4.4 across c and 3.1 along c). The plasmon is given for light polarised across c, where the crystal conducts best. That polarisation's ε₁ first rises through zero at 2.37 eV, but with an ε₂ of 10 that is too damped to count as a plasmon. The lowest zero that is sharp, or has little loss, is the plasmon at 13.97 eV.", "Up to 8 eV, the mean ε₂ of the transitions between bands has a local peak of 14 at 3.8 eV. For light polarised across c, the ε₂ of the transitions between bands is already over 1 at 0.3 eV, the lowest energy that is looked at, so no onset is given. A clear window, in which it stays under 1 just above the plasmon, is looked for only where the plasmon lies under 5 eV.", "At 633 nm, by axis, ε is −2.9 + 16i across c and 3.8 + 10i along c. Depending on the polarisation, it reflects 54% across c and 38% along c, a contrast of 16 points.", "The absorption of a small sphere of it in water has no strong, clear peak between 0.5 and 5 eV, but rises to 64 μm² per μm³ by 5 eV. The sphere's plasmon needs ε₁ near −3.5 and a small ε₂.", "From 1.67 eV to 2.36 eV, ε₁ is negative for one polarisation and positive for another, and that is the widest of several such stretches. But to count as hyperbolic it has to be larger in size than ε₂ in both, and no such range is 0.05 eV wide. Within that stretch it comes nearest at 2.04 eV, where ε is −2.9 + 15i across c and 4.2 + 11i along c."]}, "run_times": {"this_property": ["r²SCAN single point with independent-particle optics (10 atoms, 294 k-points, 147-point k-mesh for the optics, 181 bands, k·p interpolation between the k-points): 2.2 min on 4 vCPUs (AMD EPYC)."]}}